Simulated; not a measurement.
{"formula": "K3Cu3Th2S7", "space_group": "Cmcm", "property": "an insulator's quasiparticle gap, with spin–orbit coupling", "method": {"name": "G₀W₀ with spin–orbit coupling, starting from the crystal as relaxed in r²SCAN", "program": "dft", "run_in": "G₀W₀ with spin–orbit coupling", "as_run": ["G₀W₀ from r²SCAN, by the DFT code, on the structure that r²SCAN relaxed in the DFT code, with the screening's full dependence on frequency and without phonons. Each band edge is then moved as spin–orbit coupling moves it in r²SCAN. G₀W₀'s gap includes the effect of the self-energy's off-diagonal terms."], "by_quantity": ["band gap, least direct gap: G₀W₀ from r²SCAN, plus r²SCAN's shift by spin–orbit coupling"], "in_general": "One step of many-body perturbation theory corrects the band edges, usually r²SCAN's. With elements beyond Ni, each then moves as spin–orbit coupling moves it in r²SCAN. Excitons and phonons are left out. On 23 heavy-atom crystals it missed measured gaps by 0.2 eV on average and 0.9 at worst, mostly too wide. Beyond those, CsF's was 0.8 too narrow. Those tests extrapolated the basis, where this calculation takes the DFT code's correction for it, and their errors needn't hold where compact d or f levels form a band edge. None of these tests had the self-energy's off-diagonal terms. The DFT code calculates the quasiparticle levels, and r²SCAN's with and without the coupling. Our own scripts extrapolate the first in k-points, apply the DFT code's correction for the incomplete basis and the effect of its off-diagonal terms, interpolate them onto the crystal's denser bands, and add the coupling's effect.", "caveats": ["No parameter was fitted to measurement, but r²SCAN is G₀W₀'s usual start here because it came nearest to measured gaps in tests, which may have included this crystal.", "Its structure was published in Pbcn, which lies within 0.1 Å of Cmcm, the group used here."]}, "caution": "Some of these results are doubtful; see the notes after them.", "structure": {"cell": {"a": 4.057, "b": 14.172, "c": 24.698}, "sites": [["K", "4c", 0, 0.0693, 0.25], ["K", "8f", 0, 0.454, 0.5618], ["Cu", "4c", 0, 0.3417, 0.25], ["Cu", "8f", 0, 0.2627, 0.0372], ["Th", "8f", 0, 0.1904, 0.6418], ["S", "4c", 0, 0.7496, 0.25], ["S", "8f", 0, 0.1427, 0.532], ["S", "8f", 0, 0.1819, 0.1196], ["S", "8f", 0, 0.4346, 0.1728]], "relaxed_in": "r²SCAN", "starting_structure": "a calculated one from the Materials Project"}, "values": {"band_gap_by_G₀W₀_plus_r²SCAN's_shift_by_spin–orbit_coupling_in_eV": 2.66, "least_direct_gap_by_G₀W₀_plus_r²SCAN's_shift_by_spin–orbit_coupling_in_eV": 2.66, "excess_of_the_least_direct_gap_over_the_band_gap_by_G₀W₀_plus_r²SCAN's_shift_by_spin–orbit_coupling_in_eV": 0}, "notes_on_the_results": {"notes": ["G₀W₀ from r²SCAN, by the DFT code, on the structure that r²SCAN relaxed in the DFT code, with the screening's full dependence on frequency and without phonons. Each band edge is then moved as spin–orbit coupling moves it in r²SCAN. G₀W₀'s gap includes the effect of the self-energy's off-diagonal terms.", "Band gap in G₀W₀, with spin–orbit coupling: 2.66 eV, direct, at the zone-boundary point k = (0, 1, 0). Other k-points, in another valley or along a flat band, lie so near an edge in energy that whether the gap is direct is too close to tell. Taken at face value, the valence band is 0.01 eV lower at Γ than at the zone-boundary point k = (0, 1, 0). Here k is in the reciprocal axes of the conventional cell. Without the coupling the band gap is 2.67 eV. The steps and the error that follow are of that gap.", "In r²SCAN, G₀W₀'s two edge states lie 1.61 eV apart. With bare exact exchange in place of r²SCAN's exchange and correlation they would lie 11.2 eV apart, so screening and the bands' mixing together take back 8.5 eV. The quasiparticles' weights Z are 0.71 at the top and 0.79 at the bottom.", "Convergence: 12 k-points, with the screening and the empty bands cut off at 100 eV, give an unconverged 2.11 eV between the two states that form the edges once the basis is corrected, but before the bands mix. Extrapolating the mesh, from 5 and 12 points, changes that by 0.00 eV. The DFT code's own correction for the incomplete basis, taken from two further runs on that finer mesh, one without it and one with it and with the program's own choice of bands and screening cutoff, changes it by +0.59 eV. The self-energy's off-diagonal terms, which let the bands mix, are from one more run on that mesh, with more bands, and change the gap by −0.03 eV. The numerical error is about ±0.26 eV, mostly from the basis. That error's share from the basis isn't measured for this crystal, but is taken as 40% of the correction, and at least 0.25 eV. That of the mixing is taken as 2% of the gap.", "r²SCAN can mix the empty f levels of Th with the d levels, which the off-diagonal terms can undo. The weights Z, the gaps between the same states and any remark on the bands' order are for the states before they mix. The compact d and f levels of Cu and Th converge very slowly with the basis in GW, so where they form a band edge, the gap rests on the DFT code's correction for that basis, and may be off by a few tenths of an eV.", "The self-energy's off-diagonal terms, which G₀W₀ usually leaves out, are included here. They change its band gap by −0.03 eV, and that figure may be off by an amount that isn't measured for this crystal. But for Th their effect is less sure, and may be overstated."], "on_the_method": {"caveats": ["r²SCAN can mix the empty f levels of Th with the d levels, which the off-diagonal terms can undo. The weights Z, the gaps between the same states and any remark on the bands' order are for the states before they mix. The compact d and f levels of Cu and Th converge very slowly with the basis in GW, so where they form a band edge, the gap rests on the DFT code's correction for that basis, and may be off by a few tenths of an eV.", "The self-energy's off-diagonal terms, which G₀W₀ usually leaves out, are included here. They change its band gap by −0.03 eV, and that figure may be off by an amount that isn't measured for this crystal. But for Th their effect is less sure, and may be overstated.", "The numerical error is about ±0.26 eV, mostly from the basis. That error's share from the basis isn't measured for this crystal, but is taken as 40% of the correction, and at least 0.25 eV. That of the mixing is taken as 2% of the gap."], "uncertainty_of_the_calculation": {"band gap": "0.26 eV"}}}, "run_times": {"this_calculation": ["G₀W₀@r²SCAN quasiparticle energies with their ground state (30 atoms, 5 k-points, 1,762 bands, 100 eV screening cutoff): 55 s on 16 vCPUs (AMD EPYC).", "G₀W₀@r²SCAN quasiparticle energies with their ground state (30 atoms, 12 k-points, 1,762 bands, 100 eV screening cutoff): 3.3 min on 60 vCPUs (AMD EPYC).", "G₀W₀@r²SCAN quasiparticle energies without the basis correction, with their ground state (30 atoms, 12 k-points, 1,762 bands, 100 eV screening cutoff): 3.6 min on 16 vCPUs (Intel Xeon).", "G₀W₀@r²SCAN quasiparticle energies with the basis correction, with their ground state (30 atoms, 12 k-points, 1,067 bands, 100 eV screening cutoff): 2.9 min on 16 vCPUs (Intel Xeon).", "G₀W₀@r²SCAN quasiparticle energies with the basis correction and off-diagonal terms, with their ground state (30 atoms, 12 k-points, 1,279 bands, 100 eV screening cutoff): 23 min on 16 vCPUs (Intel Xeon).", "r²SCAN single point with band energies (30 atoms, 20 k-points, bands at 3 k-points): 18 s on 4 vCPUs (AMD EPYC).", "r²SCAN+SOC single point with band energies (30 atoms, 20 k-points, with a search for the band edges over many further k-points): 84 s on 16 vCPUs (AMD EPYC).", "Together these used 12 vCPU-hours."]}}